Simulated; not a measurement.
{"formula": "K2Sn(NH2)6", "space_group": "R-3", "property": "point defect", "of": {"defect": "Al on Sn's site"}, "method": {"name": "r²SCAN supercell at one k-point, searched from several starting structures in PBEsol, corrected for its size, and set against HSE06's band edges", "program": "VASP 6.6.1, with our DFT code for the band edges and the permittivity, and pydefect 0.10.1 for the correction", "known_error": "Twenty-four acceptors' levels were 0.26 eV from measured ones on average, and mostly too deep, and localised holes were up to 0.8 eV too deep; formation energies were 0.5 eV off for Schottky and Frenkel pairs, nearly all in halides, and a like calculation of neutral oxygen vacancies was 0.8 eV off."}, "notes": ["Charges from +1 to −1 were calculated, in a supercell of 84 atoms whose images lie 9.9 Å apart. There, at one mean-value k-point, away from Γ, VASP relaxed ten defect structures with PBEsol, and then, with r²SCAN, the best at each charge that the defect held. A relaxation stops, often at its first step in the second functional, once it is predicted to gain under 4 meV more in the first or 8 meV in the second, and that gain is counted. One that runs out of steps may have up to 50 meV left. The size correction (after Kumagai and Oba) uses a static permittivity of 4.7 to 5.3 by axis.", "This Al has no valence electron left to give once the defect's charge is −1, so at +1 the further holes are on the host's atoms. Only the nearest neighbours are listed, so longer bonds may be left out. HSE06 often makes so wide a gap too narrow, by a few tenths of an eV or, in the widest, by over 2 eV, so levels may lie further from one edge or both than is given, and one just inside the true gap may be missed. The edges' error also passes into the formation energies of charged states, and of those with a shallow or localised carrier.", "The remaining notes are on the crystal's structure and ground state.", "The gap in r²SCAN is typically 20 to 30% too narrow, by our tests."], "caution": "Some of these results are doubtful; see the notes after them.", "values": {"host_band_gap_eV": 3.84, "stable_charges": [1, 0, -1], "transition_levels": [{"charges": "+1/0", "above_valence_band_eV": null, "below_conduction_band_eV": null}, {"charges": "0/-1", "above_valence_band_eV": 2.42, "below_conduction_band_eV": 1.42, "kind": "hole localised at the defect"}], "formation_energy_with_fermi_level_at_valence_band_top_eV": {"+1": 0.48, "0": 1.85, "-1": 4.27}, "formation_energy_with_fermi_level_in_mid_gap_eV": 1.85, "growth_for_these_energies": {"chemical_potentials_from_elements_at_0_K_eV": {"Al": -3.14, "Sn": -0.04}, "in_equilibrium_with": ["solid K₆Sn₂₅ from the Materials Project", "solid K(NH₃)₂NH₂ from the Materials Project", "solid KSn from the Materials Project", "solid KAl(NH₂)₄ from OQMD"]}, "unpaired_electrons": {"+1": 0, "0": 1, "-1": 0}, "capture_of_a_carrier": {"charge_before": 0, "captures": "electron", "zero_phonon_line_eV": 1.42, "relaxation_energy_eV": 1.13, "mean_phonon_energy_meV": 62, "huang_rhys_factor": 18.2, "classical_barrier_to_nonradiative_capture_eV": 0.02, "emission_peak_if_radiative_eV": null, "emission_width_at_300_K_eV": null}}, "structure": {"cell": {"a": 6.317, "c": 20.026}, "sites": [["K", "6c", 0, 0, 0.178], ["Sn", "3a", 0, 0, 0], ["N", "18f", 0.003, 0.2795, 0.0657], ["H", "18f", 0.0421, 0.7636, 0.2957], ["H", "18f", 0.0692, 0.5534, 0.2584]], "relaxed_in": "r²SCAN", "starting_structure": "a calculated one from the Materials Project"}, "ground_state": {"method": "r²SCAN", "program": "our DFT code", "energy_above_hull_meV_per_atom": 0, "magnetic_order": "none"}, "notes_on_the_results": {"notes": ["Aligned by the mean electrostatic potential, HSE06's valence-band top lies 0.60 eV below r²SCAN's, and its conduction-band bottom 0.27 eV above r²SCAN's, whose gap is 2.96 eV with the supercell's settings. These values leave out spin–orbit coupling, which hardly changes the ground state's gap. Unless it is said below, a deep level stays put while those edges move, so its depth changes by that edge's shift.", "The level (+1/0) isn't settled, since if the localised hole comes out too deep, it comes out too near the valence band. The crossing (+1/−1) doesn't depend on that, and lies 1.89 eV above the valence-band top. At the level (0/−1) the hole is localised on a pair of N that were 2.96 Å apart. Its energy is taken from the orbital that it empties, in the distorted cell with that orbital filled, since r²SCAN would spread it out, and moves with the valence-band top from r²SCAN to HSE06.", "At a charge of −1, it has 6 N at 2.07 Å and 12 H at 2.56 Å, where Sn had 6 N at 2.19 Å and 12 H at 2.67 Å. At a charge of +1, it has 5 N at 1.85 to 2.18 Å and 11 H at 2.42 to 2.71 Å, where Sn had 6 N at 2.19 Å and 12 H at 2.67 Å (of which 1 N is now 2.93 Å away and 1 H is now 3.74 Å away), and lies 0.6 Å off the site, and 3 H atoms have moved 1.0 to 1.2 Å off their sites, and two N have formed a bond of 1.45 Å. At a charge of 0 the defect has the localised hole. It is shared by two N, which close from 2.96 to 2.62 Å and hold 47% and 37% of its orbital.", "By these energies the crystal can't form from H₂ and N₂ at 1000 K and 1 bar (−0.71 eV for H and −1.03 eV for N), so the growth that needs the least of those gases is taken, whether or not it is the best.", "At a charge of 0 the defect can capture an electron from the conduction-band bottom, which frees 1.42 eV. The atoms then move, by 2.4 amu^½ Å in mass-weighted distance, and give 1.13 eV to phonons, so the emission peaks at 0.30 eV. Of that relaxation, 0.30 eV is the correction for the cell's size, mostly for the ions' polarisation beyond it. The motion and its forces are only those within the cell. By the forces that set off that motion, the phonons' mean energy is 62 meV, and so the Huang–Rhys factor is 18. That makes the band 0.62 eV wide at half its height in the cold, and 0.68 eV at 300 K. The two states' parabolas cross 0.02 eV up, which is the classical barrier to capture without light. Any error in HSE06's gap passes into these energies. Stiff modes rule the phonons' mean energy, so the Huang–Rhys factor is a lower bound. By these energies so much of what the capture frees goes to phonons that it would hardly give light, so its peak and width are only for information. In our tests in GaN, this method's emission peaks were 0.15 to 0.9 eV too low.", "By this method a hole also traps itself in the perfect crystal, by 0.64 eV, so no more than the rest of its depth binds it to the defect.", "These numbers aren't settled, and are only for information. Counted from the valence-band top, the runs put the level (+1/0) at 1.37 eV."]}, "run_times": {"this_property": ["Our DFT code, r²SCAN single point (21 atoms, 50 k-points): 6 s on 4 vCPUs (AMD EPYC).", "Our DFT code, HSE06 single point (21 atoms, 50 k-points): 31 s on 16 vCPUs (AMD EPYC).", "Our DFT code, r²SCAN single point with band energies (21 atoms, 98 k-points, bands at 4 k-points): 9 s on 4 vCPUs (AMD EPYC).", "Our DFT code, r²SCAN DFPT Γ-point phonons, permittivity and Born charges with their ground state (21 atoms, 81 k-points, further k-points of its own for the field's response): 32 s on 16 vCPUs (AMD EPYC).", "pydefect, finite-size charge corrections, 13 runs: 2 to 3 s each on 4 vCPUs (AMD EPYC), summing to 33 s.", "Its runs, timed or not, include those on the perfect crystal, and any on an element, but not those behind its hull of competing phases."]}}